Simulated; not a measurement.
{"formula": "V2MoCo9", "space_group": "P4/mmm", "property": "magnetic ground state among collinear orders", "method": {"name": "r²SCAN", "program": "dft", "known_error": "On metals of V to Ni other than oxides and halides in our tests, it told rightly whether a magnet has a net moment or is an antiferromagnet in 82 of 96, made strong magnets' net moments 14% too large on average, and gave moments to 13 of 22 that have no magnetic order. Its competing phases and elements may have used any of our builds. Put on one zero, their energies agreed within 0.13 meV per atom in nine of ten, but about one magnetic run in fifty ended in another state."}, "notes": ["The moments are spins alone, and a site's is that within a sphere whose radius is about 0.4 of its atom's shortest bond.", "A label such as Co1 counts that element's sites, in the structure's order.", "Moments that are too large can reverse the polarisation's sign, as they do in iron.", "r²SCAN puts the magnetic metals Cr, Fe and Co too low in energy beside many of their compounds, so one that has been made can seem unstable, most of all where that element is among its competing phases.", "In our tests r²SCAN made most magnetic metals' net moments too large, a few by over half. A weak moment can be several times too large, and even a large one may not be real."], "caution": "Some of these results are doubtful; see the notes after them.", "structure": {"cell": {"a": 3.537, "c": 10.522}, "sites": [["V", "2g", 0, 0, 0.3349], ["Mo", "1a", 0, 0, 0], ["Co", "1c", 0.5, 0.5, 0], ["Co", "2e", 0, 0.5, 0.5], ["Co", "2h", 0.5, 0.5, 0.3354], ["Co", "4i", 0, 0.5, 0.1699]], "relaxed_in": "r²SCAN", "starting_structure": "a calculated one from the Alexandria database"}, "values": {"magnetic_order": "ferrimagnetic", "kind_of_order_is_decided_in_this_method": true, "net_moment_μB_per_formula_unit": 4.64, "magnetisation_T": 0.41, "site_moments_μB": {"V": -1.03, "Mo": -0.34, "Co1": 0.55, "Co2": 1.12, "Co3": 1.15, "Co4": 0.77}, "spin_polarisation_at_fermi_level_percent": -81, "list_of_orders": [{"order": "the ground state's order (spins opposed in none of the Co2–Co3 pairs at 2.48 Å, all of the Co2–V pairs at 2.48 Å and all of the Co1–V pairs at 4.32 Å)", "energy_meV_per_magnetic_atom": 0}, {"order": "spins opposed in half of the Co2–Co3 pairs at 2.48 Å, all of the Co2–V pairs at 2.48 Å and none of the Co1–V pairs at 4.32 Å (0.7 μB on only half of the V)", "energy_meV_per_magnetic_atom": 22}, {"order": "spins opposed in half of the Co2–Co3 pairs at 2.48 Å, all of the Co2–V pairs at 2.48 Å and all of the Co1–V pairs at 4.32 Å (0.9 μB on only half of the V)", "energy_meV_per_magnetic_atom": 22}, {"order": "spins opposed in all of the Co2–Co3 pairs at 2.48 Å, none of the Co2–V pairs at 2.48 Å and all of the Co1–V pairs at 4.32 Å (0.2 μB on V and 0.4 to 0.8 μB on Co)", "energy_meV_per_magnetic_atom": 33}]}, "ground_state": {"method": "r²SCAN", "program": "dft", "energy_above_hull_meV_per_atom": 98}, "notes_on_the_results": {"notes": ["By their coarse meshes of k-points, the list's energies can be several meV off.", "The polarisation is averaged over about 0.1 eV, and is negative since it favours the minority spin.", "Another structure of this formula, one from the Materials Project in space group R3m, lies 18 meV per atom below the crystal.", "Spins are opposed in all of the Co2–V pairs at 2.48 Å and in all of the Co4–V pairs at 2.48 Å.", "This is the lowest state found from 87 collinear starts. The list's distances and energies, per V or Co atom, are from rougher runs with fewer k-points, on the structure relaxed from parallel spins. Some spins of a parallel start turned over by themselves, so there is no relaxed parallel state to compare with. The list leaves out further states, from +39 up."]}}